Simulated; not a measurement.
{"formula": "Rb2ZnNp2S6", "space_group": "C2/m", "property": "band gap", "method": {"name": "HSE06, without phonons or spin–orbit coupling", "program": "dft", "known_error": "We have no test on such magnets, and in our tests on four magnetic dioxides of actinides HSE06 missed the measured gap by 0.3 eV on average."}, "notes": ["Whether the gap is direct is judged in the zone of the magnetic cell, which is twice as large as the crystal's primitive cell and folds its bands.", "Spin–orbit coupling, which is left out, splits a partly filled f shell, and may change this gap markedly.", "The remaining notes are on the crystal's structure and ground state.", "A partly filled 5f shell has several states in r²SCAN, and a calculation can end in one that is up to 0.1 eV per atom above the lowest, with another gap and another ranking of the magnetic orders.", "The ground state's moments on neptunium are the spins alone, without the orbital moments that spin–orbit coupling brings. The real moments on neptunium, and their order, may be quite different, or they may vanish.", "r²SCAN puts the filled 5f levels of neptunium too high and the empty ones too low, so the real gap may be much wider than r²SCAN's.", "r²SCAN+rVV10 can choose the wrong magnetic order, or give one to a crystal that really has none."], "structure": {"cell": {"a": 6.666, "b": 12.107, "c": 8.09, "beta": 105.84}, "sites": [["Rb", "4g", 0, 0.1572, 0], ["Zn", "2c", 0, 0, 0.5], ["Np", "4h", 0, 0.3342, 0.5], ["S", "4i", 0.2433, 0, 0.3315], ["S", "8j", 0.2334, 0.1738, 0.6921]], "relaxed_in": "r²SCAN+rVV10", "starting_structure": "a calculated one from the Alexandria database"}, "values": {"band_gap_eV": 2.46, "gap_type": "indirect, but nearly direct", "least_direct_gap_eV": 2.47, "band_gap_with_spin_orbit_eV": null}, "ground_state": {"method": "r²SCAN+rVV10", "program": "dft", "energy_above_hull_meV_per_atom": 88, "band_gap_eV": 1.09, "band_gap_with_spin_orbit_eV": 0.96, "magnetic_order": "antiferromagnetic"}, "notes_on_the_results": {"notes": ["HSE06 with spin–orbit coupling isn't set up here for magnets. The change that the coupling makes in r²SCAN+rVV10 would leave a gap of 2.32 eV, but what it does to this partly filled shell there needn't hold in HSE06."]}, "run_times": {"this_property": ["HSE06 single point with band energies, 2 runs (22 atoms, 18 k-points, bands at 7 k-points, spin-polarised): 10 to 36 min each on 32 vCPUs (Intel Xeon).", "PBEsol+U single point, 2 runs (22 atoms, 6 k-points, spin-polarised): 33 s to 3.0 min each on 4 vCPUs (Intel Xeon).", "PBEsol+U search for the lowest filling of the orbitals (22 atoms, 6 k-points, spin-polarised, light settings): 6.8 min on 4 vCPUs (Intel Xeon).", "Together these used 25 vCPU-hours."]}}